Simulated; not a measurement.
{"material": "amorphous Si₀.₉Ca₀.₁O₁.₉ on 4H-SiC", "family": "amorphous insulators on GaN and silicon carbide", "design": {"channel": "4H-SiC", "host": "Si", "guest": "Ca", "share": 0.1, "nitrogen": 0}, "what": "one periodic stack of amorphous Si₀.₉Ca₀.₁O₁.₉ and 4H-SiC(0001), with two interfaces", "formula": "Ca4C120H24O84Si154", "method": "Quenched from the melt with the learned potential PET-MAD, and partly relaxed in r²SCAN with the channel's inner planes held. The barriers use this stack's line-up, HSE06 edges for the channel, and dielectric-dependent PBE0 edges for the vibrating glass. The channel is two mirrored halves, whose backs are capped with hydrogen and face each other across a gap.", "check_against_measurements": {"summary": "Barriers for holes were compared with 18 photoemission values from three groups, mostly of simple oxides on GaN. A change of insulator within one group's values was 0.63 eV off, against 1.03 eV for predicting no change, but among the metal oxides alone it was hardly better than predicting no change. Barriers for electrons failed the same check (1.6 eV off, no better than no change), and oxynitrides, the interface's own dipole and the other properties are unchecked.", "properties": {"barrier for holes": {"bar": "missed, with an error in a change of 0.63 eV, where 0.5 was allowed and predicting no change gives 1.03", "least_change_taken_as_resolved": "0.65 eV"}}, "failed": {"barrier for electrons": "an error in a change of 1.63 eV, against a bar of 0.50 and 1.60 for predicting no change"}}, "known_limit": "Against 12 measured cases on GaN and SiC, ten of this method's conduction edges were within about 0.8 eV, as often high as low. MgO's was about 3 eV too low, and that of an oxide of Al and Ti 1.5 eV too high. So a change in the barrier for electrons between insulators was no better than predicting none.", "caveats": ["By our own rule, a cell is partly crystallised if its cations' strongest Bragg peak is over half a perfect crystal's. Glassy ones have 0.15 to 0.4 of it, and some lie between.", "The hybrid's gaps of these glasses can miss those of real films by about 2 eV either way. Silica's is 9.9 eV against a measured 8.9 (Afanas'ev and Stesmans, 2000), and MgO's barriers on GaN are 2.3 eV for holes and 0.1 for electrons, against a measured 1.2 and 2.8 (Supardan and colleagues, 2019)."], "against_photoemission": "This very pair wasn't compared. In the check's SiO₂ on 4H-SiC, the insulator's conduction edge over the channel's valence edge is 0.13 eV above one group's measured value, and the barrier for holes is 0.88 eV above one group's measured value. This design may miss by another amount.", "quench_ps": 13.8, "partly_crystallised": false, "strongest_bragg_peak_of_the_cations": 0.221, "barriers_ev": {"electrons": 2.276, "holes": 3.25}, "r2scan_gap_at_one_k_point_ev": 2.821, "largest_force_left_ev_angstrom": 0.058, "structure_from_learned_potential": {"lattice_angstrom": [[9.228, 5.328, 0.0], [-9.228, 5.328, 0.0], [0.0, 0.0, 46.709]], "sites_fractional": [["Si", 0.0026, 0.5028, 0.5902], ["Si", 0.1718, 0.8419, 0.5873], ["Si", 0.9976, 0.0025, 0.5844], ["Si", 0.1586, 0.329, 0.5877], ["Si", 0.3338, 0.6708, 0.5861], ["Si", 0.33, 0.1686, 0.5834], ["Si", 0.5042, 0.505, 0.5864], ["Si", 0.6611, 0.8365, 0.5871], ["Si", 0.4973, 0.0024, 0.5833], ["Si", 0.6586, 0.3315, 0.5907], ["Si", 0.8389, 0.6757, 0.589], ["Si", 0.8299, 0.1706, 0.5836], ["C", 0.165, 0.6699, 0.5747], ["C", 0.3314, 0.0021, 0.5706], ["C", 0.164, 0.1696, 0.5719], ["C", 0.3306, 0.4989, 0.575], ["C", 0.4984, 0.8351, 0.5718], ["C", 0.5006, 0.3367, 0.5733], ["C", 0.6707, 0.6734, 0.574], ["C", 0.8283, 0.0002, 0.5722], ["C", 0.6641, 0.1722, 0.573], ["C", 0.8313, 0.5007, 0.5774], ["C", 0.003, 0.8368, 0.5736], ["C", 0.0002, 0.3392, 0.573], ["Si", 0.1658, 0.667, 0.5335], ["Si", 0.3323, 0.9995, 0.5316], ["Si", 0.1661, 0.1676, 0.5321], ["Si", 0.3324, 0.4991, 0.5334], ["Si", 0.5, 0.8334, 0.5321], ["Si", 0.5012, 0.3342, 0.5329], ["Si", 0.6681, 0.6683, 0.5332], ["Si", 0.8318, 0.9992, 0.5323], ["Si", 0.6662, 0.1687, 0.5326], ["Si", 0.8326, 0.4996, 0.5345], ["Si", 0.0006, 0.8336, 0.533], ["Si", 0.0007, 0.3354, 0.5328], ["C", 0.1667, 0.5, 0.5194], ["C", 0.3333, 0.8333, 0.5194], ["C", 0.1667, 1.0, 0.5194], ["C", 0.3333, 0.3333, 0.5194], ["C", 0.5, 0.6667, 0.5194], ["C", 0.5, 0.1667, 0.5194], ["C", 0.6667, 0.5, 0.5194], ["C", 0.8333, 0.8333, 0.5194], ["C", 0.6667, 1.0, 0.5194], ["C", 0.8333, 0.3333, 0.5194], ["C", 0.0, 0.6667, 0.5194], ["C", 0.0, 0.1667, 0.5194], ["Si", 0.1667, 0.5, 0.4789], ["Si", 0.3333, 0.8333, 0.4789], ["Si", 0.1667, 1.0, 0.4789], ["Si", 0.3333, 0.3333, 0.4789], ["Si", 0.5, 0.6667, 0.4789], ["Si", 0.5, 0.1667, 0.4789], ["Si", 0.6667, 0.5, 0.4789], ["Si", 0.8333, 0.8333, 0.4789], ["Si", 0.6667, 1.0, 0.4789], ["Si", 0.8333, 0.3333, 0.4789], ["Si", 0.0, 0.6667, 0.4789], ["Si", 0.0, 0.1667, 0.4789], ["C", 0.1667, 0.6667, 0.4654], ["C", 0.3333, 0.0, 0.4654], ["C", 0.1667, 0.1667, 0.4654], ["C", 0.3333, 0.5, 0.4654], ["C", 0.5, 0.8333, 0.4654], ["C", 0.5, 0.3333, 0.4654], ["C", 0.6667, 0.6667, 0.4654], ["C", 0.8333, 0.0, 0.4654], ["C", 0.6667, 0.1667, 0.4654], ["C", 0.8333, 0.5, 0.4654], ["C", 0.0, 0.8333, 0.4654], ["C", 0.0, 0.3333, 0.4654], ["Si", 0.1667, 0.6667, 0.425], ["Si", 0.3333, 0.0, 0.425], ["Si", 0.1667, 0.1667, 0.425], ["Si", 0.3333, 0.5, 0.425], ["Si", 0.5, 0.8333, 0.425], ["Si", 0.5, 0.3333, 0.425], ["Si", 0.6667, 0.6667, 0.425], ["Si", 0.8333, 0.0, 0.425], ["Si", 0.6667, 0.1667, 0.425], ["Si", 0.8333, 0.5, 0.425], ["Si", 0.0, 0.8333, 0.425], ["Si", 0.0, 0.3333, 0.425], ["C", 1.0, 0.5, 0.4116], ["C", 0.1667, 0.8333, 0.4116], ["C", 0.0, 0.0, 0.4116], ["C", 0.1667, 0.3333, 0.4116], ["C", 0.3333, 0.6667, 0.4116], ["C", 0.3333, 0.1667, 0.4116], ["C", 0.5, 0.5, 0.4116], ["C", 0.6667, 0.8333, 0.4116], ["C", 0.5, 1.0, 0.4116], ["C", 0.6667, 0.3333, 0.4116], ["C", 0.8333, 0.6667, 0.4116], ["C", 0.8333, 0.1667, 0.4116], ["Si", 1.0, 0.5, 0.3711], ["Si", 0.1667, 0.8333, 0.3711], ["Si", 0.0, 0.0, 0.3711], ["Si", 0.1667, 0.3333, 0.3711], ["Si", 0.3333, 0.6667, 0.3711], ["Si", 0.3333, 0.1667, 0.3711], ["Si", 0.5, 0.5, 0.3711], ["Si", 0.6667, 0.8333, 0.3711], ["Si", 0.5, 1.0, 0.3711], ["Si", 0.6667, 0.3333, 0.3711], ["Si", 0.8333, 0.6667, 0.3711], ["Si", 0.8333, 0.1667, 0.3711], ["C", 0.1667, 0.6667, 0.3576], ["C", 0.3333, 0.0, 0.3576], ["C", 0.1667, 0.1667, 0.3576], ["C", 0.3333, 0.5, 0.3576], ["C", 0.5, 0.8333, 0.3576], ["C", 0.5, 0.3333, 0.3576], ["C", 0.6667, 0.6667, 0.3576], ["C", 0.8333, 0.0, 0.3576], ["C", 0.6667, 0.1667, 0.3576], ["C", 0.8333, 0.5, 0.3576], ["C", 0.0, 0.8333, 0.3576], ["C", 0.0, 0.3333, 0.3576], ["H", 0.1667, 0.6667, 0.3347], ["H", 0.3333, 0.0, 0.3347], ["H", 0.1667, 0.1667, 0.3347], ["H", 0.3333, 0.5, 0.3347], ["H", 0.5, 0.8333, 0.3347], ["H", 0.5, 0.3333, 0.3347], ["H", 0.6667, 0.6667, 0.3347], ["H", 0.8333, 0.0, 0.3347], ["H", 0.6667, 0.1667, 0.3347], ["H", 0.8333, 0.5, 0.3347], ["H", 0.0, 0.8333, 0.3347], ["H", 0.0, 0.3333, 0.3347], ["Si", 0.9981, 0.5007, 0.0022], ["Si", 0.1685, 0.8362, 0.0001], ["Si", 0.0013, 0.0003, 0.0015], ["Si", 0.1656, 0.3315, 0.0006], ["Si", 0.3238, 0.6569, 0.9993], ["Si", 0.3336, 0.1663, 0.9998], ["Si", 0.5054, 0.5103, 0.9978], ["Si", 0.6739, 0.8396, 0.0006], ["Si", 0.5029, 0.9955, 0.9984], ["Si", 0.6696, 0.3344, 0.9994], ["Si", 0.8358, 0.6646, 1.0], ["Si", 0.8384, 0.1707, 0.9989], ["C", 0.1664, 0.6691, 0.0136], ["C", 0.3381, 0.0009, 0.0129], ["C", 0.1681, 0.1671, 0.014], ["C", 0.3349, 0.4984, 0.0131], ["C", 0.4975, 0.8271, 0.0122], ["C", 0.5014, 0.3374, 0.0109], ["C", 0.6715, 0.6703, 0.0128], ["C", 0.8375, 0.0039, 0.0143], ["C", 0.6665, 0.1656, 0.0123], ["C", 0.8315, 0.4991, 0.0151], ["C", 0.0005, 0.8325, 0.0137], ["C", 0.003, 0.3364, 0.0142], ["Si", 0.167, 0.6676, 0.0541], ["Si", 0.3347, 0.0002, 0.0536], ["Si", 0.1668, 0.1669, 0.0542], ["Si", 0.334, 0.4999, 0.0537], ["Si", 0.4991, 0.832, 0.0533], ["Si", 0.5002, 0.3344, 0.053], ["Si", 0.6675, 0.6672, 0.0536], ["Si", 0.8342, 0.0009, 0.0542], ["Si", 0.6664, 0.1664, 0.0532], ["Si", 0.8327, 0.4996, 0.0546], ["Si", 0.9997, 0.8327, 0.054], ["Si", 0.0003, 0.3335, 0.0542], ["C", 0.1667, 0.5, 0.0673], ["C", 0.3333, 0.8333, 0.0673], ["C", 0.1667, 1.0, 0.0673], ["C", 0.3333, 0.3333, 0.0673], ["C", 0.5, 0.6667, 0.0673], ["C", 0.5, 0.1667, 0.0673], ["C", 0.6667, 0.5, 0.0673], ["C", 0.8333, 0.8333, 0.0673], ["C", 0.6667, 1.0, 0.0673], ["C", 0.8333, 0.3333, 0.0673], ["C", 0.0, 0.6667, 0.0673], ["C", 0.0, 0.1667, 0.0673], ["Si", 0.1667, 0.5, 0.1078], ["Si", 0.3333, 0.8333, 0.1078], ["Si", 0.1667, 1.0, 0.1078], ["Si", 0.3333, 0.3333, 0.1078], ["Si", 0.5, 0.6667, 0.1078], ["Si", 0.5, 0.1667, 0.1078], ["Si", 0.6667, 0.5, 0.1078], ["Si", 0.8333, 0.8333, 0.1078], ["Si", 0.6667, 1.0, 0.1078], ["Si", 0.8333, 0.3333, 0.1078], ["Si", 0.0, 0.6667, 0.1078], ["Si", 0.0, 0.1667, 0.1078], ["C", 0.1667, 0.6667, 0.1213], ["C", 0.3333, 0.0, 0.1213], ["C", 0.1667, 0.1667, 0.1213], ["C", 0.3333, 0.5, 0.1213], ["C", 0.5, 0.8333, 0.1213], ["C", 0.5, 0.3333, 0.1213], ["C", 0.6667, 0.6667, 0.1213], ["C", 0.8333, 0.0, 0.1213], ["C", 0.6667, 0.1667, 0.1213], ["C", 0.8333, 0.5, 0.1213], ["C", 0.0, 0.8333, 0.1213], ["C", 0.0, 0.3333, 0.1213], ["Si", 0.1667, 0.6667, 0.1617], ["Si", 0.3333, 0.0, 0.1617], ["Si", 0.1667, 0.1667, 0.1617], ["Si", 0.3333, 0.5, 0.1617], ["Si", 0.5, 0.8333, 0.1617], ["Si", 0.5, 0.3333, 0.1617], ["Si", 0.6667, 0.6667, 0.1617], ["Si", 0.8333, 0.0, 0.1617], ["Si", 0.6667, 0.1667, 0.1617], ["Si", 0.8333, 0.5, 0.1617], ["Si", 0.0, 0.8333, 0.1617], ["Si", 0.0, 0.3333, 0.1617], ["C", 1.0, 0.5, 0.1751], ["C", 0.1667, 0.8333, 0.1751], ["C", 0.0, 0.0, 0.1751], ["C", 0.1667, 0.3333, 0.1751], ["C", 0.3333, 0.6667, 0.1751], ["C", 0.3333, 0.1667, 0.1751], ["C", 0.5, 0.5, 0.1751], ["C", 0.6667, 0.8333, 0.1751], ["C", 0.5, 1.0, 0.1751], ["C", 0.6667, 0.3333, 0.1751], ["C", 0.8333, 0.6667, 0.1751], ["C", 0.8333, 0.1667, 0.1751], ["Si", 1.0, 0.5, 0.2156], ["Si", 0.1667, 0.8333, 0.2156], ["Si", 0.0, 0.0, 0.2156], ["Si", 0.1667, 0.3333, 0.2156], ["Si", 0.3333, 0.6667, 0.2156], ["Si", 0.3333, 0.1667, 0.2156], ["Si", 0.5, 0.5, 0.2156], ["Si", 0.6667, 0.8333, 0.2156], ["Si", 0.5, 1.0, 0.2156], ["Si", 0.6667, 0.3333, 0.2156], ["Si", 0.8333, 0.6667, 0.2156], ["Si", 0.8333, 0.1667, 0.2156], ["C", 0.1667, 0.6667, 0.2291], ["C", 0.3333, 0.0, 0.2291], ["C", 0.1667, 0.1667, 0.2291], ["C", 0.3333, 0.5, 0.2291], ["C", 0.5, 0.8333, 0.2291], ["C", 0.5, 0.3333, 0.2291], ["C", 0.6667, 0.6667, 0.2291], ["C", 0.8333, 0.0, 0.2291], ["C", 0.6667, 0.1667, 0.2291], ["C", 0.8333, 0.5, 0.2291], ["C", 0.0, 0.8333, 0.2291], ["C", 0.0, 0.3333, 0.2291], ["H", 0.1667, 0.6667, 0.252], ["H", 0.3333, 0.0, 0.252], ["H", 0.1667, 0.1667, 0.252], ["H", 0.3333, 0.5, 0.252], ["H", 0.5, 0.8333, 0.252], ["H", 0.5, 0.3333, 0.252], ["H", 0.6667, 0.6667, 0.252], ["H", 0.8333, 0.0, 0.252], ["H", 0.6667, 0.1667, 0.252], ["H", 0.8333, 0.5, 0.252], ["H", 0.0, 0.8333, 0.252], ["H", 0.0, 0.3333, 0.252], ["Si", 0.5939, 0.5812, 0.8732], ["O", 0.9568, 0.8714, 0.6736], ["O", 0.4789, 0.3719, 0.6657], ["Si", 0.1666, 0.7408, 0.7627], ["Si", 0.4641, 0.6509, 0.8259], ["Si", 0.9451, 0.0115, 0.685], ["O", 0.6939, 0.8672, 0.966], ["O", 0.7085, 0.6279, 0.6678], ["O", 0.6424, 0.1713, 0.7966], ["O", 0.2219, 0.2595, 0.7743], ["Si", 0.2327, 0.7318, 0.8271], ["O", 0.0577, 0.2746, 0.8394], ["O", 0.4744, 0.6181, 0.8592], ["O", 0.5005, 0.1443, 0.885], ["O", 0.6972, 0.0226, 0.9195], ["O", 0.1678, 0.8577, 0.9651], ["O", 0.1173, 0.0561, 0.8491], ["Si", 0.7359, 0.3208, 0.8117], ["O", 0.0216, 0.507, 0.6254], ["O", 0.1539, 0.0035, 0.9184], ["Si", 0.6789, 0.4823, 0.764], ["Si", 0.2331, 0.0329, 0.8306], ["O", 0.9877, 0.0168, 0.6188], ["Si", 0.0214, 0.4063, 0.8428], ["O", 0.7438, 0.6955, 0.8562], ["O", 0.2843, 0.8979, 0.7018], ["Ca", 0.2764, 0.92, 0.8956], ["Si", 0.8416, 0.4995, 0.9524], ["O", 0.1987, 0.6546, 0.6717], ["O", 0.4805, 0.1472, 0.7265], ["Si", 0.8762, 0.7088, 0.6585], ["O", 0.1537, 0.6087, 0.7436], ["O", 0.7074, 0.3965, 0.738], ["Ca", 0.7369, 0.1862, 0.8881], ["O", 0.2017, 0.8733, 0.6228], ["Si", 0.351, 0.0243, 0.6319], ["O", 0.9088, 0.3816, 0.8176], ["O", 0.0217, 0.001, 0.9662], ["O", 0.8782, 0.07, 0.6607], ["O", 0.9828, 0.5057, 0.9676], ["O", 0.627, 0.7568, 0.8129], ["Si", 0.2791, 0.5773, 0.7312], ["Si", 0.0192, 0.5205, 0.9027], ["O", 0.4615, 0.8622, 0.6649], ["O", 0.9388, 0.12, 0.884], ["O", 0.3895, 0.1711, 0.8369], ["O", 0.756, 0.0144, 0.7619], ["Ca", 0.5672, 0.9547, 0.7851], ["O", 0.983, 0.9703, 0.7666], ["O", 0.3808, 0.4976, 0.8089], ["O", 0.4982, 0.7567, 0.9302], ["O", 0.5102, 0.9737, 0.9633], ["O", 0.6933, 0.3589, 0.9643], ["Si", 0.1655, 0.0003, 0.9517], ["Si", 0.8187, 0.0909, 0.7327], ["O", 0.0295, 0.7605, 0.7578], ["Si", 0.9626, 0.1458, 0.6319], ["O", 0.3549, 0.5464, 0.7578], ["O", 0.677, 0.3049, 0.8452], ["O", 0.2076, 0.0248, 0.7965], ["Si", 0.6484, 0.253, 0.7175], ["Si", 0.6037, 0.9162, 0.9442], ["O", 0.1188, 0.2924, 0.6225], ["O", 0.6358, 0.3164, 0.6263], ["O", 0.9537, 0.4074, 0.8746], ["Si", 0.0709, 0.3082, 0.7004], ["O", 0.8393, 0.9753, 0.712], ["Si", 0.2102, 0.4716, 0.9442], ["O", 0.4816, 0.0059, 0.6177], ["Si", 0.4852, 0.7594, 0.6424], ["Si", 0.3293, 0.0025, 0.7298], ["O", 0.3095, 0.1437, 0.9651], ["Si", 0.0399, 0.533, 0.6604], ["Si", 0.332, 0.7862, 0.6885], ["O", 0.1316, 0.6835, 0.8971], ["O", 0.0771, 0.4325, 0.9228], ["O", 0.7345, 0.4542, 0.7943], ["O", 0.6328, 0.8312, 0.6224], ["O", 0.3887, 0.7251, 0.7144], ["O", 0.8553, 0.9769, 0.8358], ["O", 0.8506, 0.1752, 0.9654], ["O", 0.0076, 0.3806, 0.6764], ["O", 0.1619, 0.3312, 0.9651], ["O", 0.1574, 0.5734, 0.8417], ["Si", 0.4995, 0.605, 0.9318], ["O", 0.8682, 0.705, 0.6234], ["O", 0.3269, 0.1519, 0.6179], ["Si", 0.7842, 0.8054, 0.8287], ["O", 0.8636, 0.4866, 0.9184], ["O", 0.9414, 0.6065, 0.6684], ["O", 0.0945, 0.1728, 0.6896], ["O", 0.5307, 0.5179, 0.6204], ["O", 0.1648, 0.7075, 0.796], ["O", 0.7146, 0.1477, 0.7189], ["Si", 0.1573, 0.0849, 0.769], ["Si", 0.9099, 0.7941, 0.7721], ["O", 0.611, 0.6101, 0.9074], ["O", 0.471, 0.6288, 0.6627], ["O", 0.8371, 0.1713, 0.6181], ["O", 0.8377, 0.6429, 0.9646], ["O", 0.22, 0.0587, 0.7393], ["O", 0.6666, 0.3045, 0.6841], ["O", 0.505, 0.4192, 0.767], ["O", 0.9749, 0.245, 0.7292], ["O", 0.2348, 0.8785, 0.841], ["O", 0.3229, 0.892, 0.7561], ["Ca", 0.9468, 0.1098, 0.9312], ["O", 0.424, 0.1048, 0.6616], ["Si", 0.9948, 0.1091, 0.8534], ["Si", 0.5539, 0.2748, 0.6585], ["Si", 0.5473, 0.5362, 0.6549], ["O", 0.7598, 0.6598, 0.7589], ["O", 0.8879, 0.7802, 0.8069], ["O", 0.4006, 0.7651, 0.8228], ["O", 0.3482, 0.6847, 0.6206], ["Si", 0.5198, 0.2556, 0.8601], ["O", 0.5343, 0.4111, 0.8682], ["Si", 0.3631, 0.4242, 0.7771], ["O", 0.5211, 0.5476, 0.9631], ["O", 0.2785, 0.6145, 0.9652], ["O", 0.3359, 0.4842, 0.9229], ["O", 0.2247, 0.4427, 0.7098]]}, "structure_after_r2scan": {"lattice_angstrom": [[9.228, 5.328, 0.0], [-9.228, 5.328, 0.0], [0.0, 0.0, 46.709]], "sites_fractional": [["Si", 0.0025, 0.5009, 0.59], ["Si", 0.1705, 0.8395, 0.5872], ["Si", 0.9969, 0.0005, 0.5845], ["Si", 0.1582, 0.327, 0.5878], ["Si", 0.3338, 0.669, 0.5863], ["Si", 0.3294, 0.1669, 0.5835], ["Si", 0.5039, 0.5027, 0.5865], ["Si", 0.6611, 0.8345, 0.587], ["Si", 0.4968, 0.0003, 0.5835], ["Si", 0.6582, 0.3292, 0.5907], ["Si", 0.8382, 0.6731, 0.5889], ["Si", 0.8294, 0.1684, 0.5839], ["C", 0.1652, 0.6682, 0.5749], ["C", 0.3312, 0.0008, 0.5708], ["C", 0.1637, 0.1676, 0.572], ["C", 0.3306, 0.4975, 0.5752], ["C", 0.498, 0.8336, 0.572], ["C", 0.4998, 0.3348, 0.5735], ["C", 0.6702, 0.6712, 0.574], ["C", 0.8281, 0.9987, 0.5722], ["C", 0.6637, 0.1699, 0.5732], ["C", 0.8311, 0.4989, 0.5776], ["C", 0.0019, 0.835, 0.5737], ["C", 0.9994, 0.3373, 0.5731], ["Si", 0.166, 0.6668, 0.5335], ["Si", 0.3322, 0.9993, 0.5317], ["Si", 0.1661, 0.1672, 0.5322], ["Si", 0.3322, 0.4986, 0.5335], ["Si", 0.4999, 0.8332, 0.5322], ["Si", 0.501, 0.3338, 0.533], ["Si", 0.6681, 0.668, 0.5333], ["Si", 0.8316, 0.9988, 0.5324], ["Si", 0.6662, 0.1682, 0.5327], ["Si", 0.8325, 0.499, 0.5345], ["Si", 0.0005, 0.8334, 0.533], ["Si", 0.0006, 0.335, 0.5329], ["C", 0.1667, 0.5, 0.5194], ["C", 0.3333, 0.8333, 0.5194], ["C", 0.1667, 1.0, 0.5194], ["C", 0.3333, 0.3333, 0.5194], ["C", 0.5, 0.6667, 0.5194], ["C", 0.5, 0.1667, 0.5194], ["C", 0.6667, 0.5, 0.5194], ["C", 0.8333, 0.8333, 0.5194], ["C", 0.6667, 1.0, 0.5194], ["C", 0.8333, 0.3333, 0.5194], ["C", 0.0, 0.6667, 0.5194], ["C", 0.0, 0.1667, 0.5194], ["Si", 0.1667, 0.5, 0.4789], ["Si", 0.3333, 0.8333, 0.4789], ["Si", 0.1667, 1.0, 0.4789], ["Si", 0.3333, 0.3333, 0.4789], ["Si", 0.5, 0.6667, 0.4789], ["Si", 0.5, 0.1667, 0.4789], ["Si", 0.6667, 0.5, 0.4789], ["Si", 0.8333, 0.8333, 0.4789], ["Si", 0.6667, 1.0, 0.4789], ["Si", 0.8333, 0.3333, 0.4789], ["Si", 0.0, 0.6667, 0.4789], ["Si", 0.0, 0.1667, 0.4789], ["C", 0.1667, 0.6667, 0.4654], ["C", 0.3333, 0.0, 0.4654], ["C", 0.1667, 0.1667, 0.4654], ["C", 0.3333, 0.5, 0.4654], ["C", 0.5, 0.8333, 0.4654], ["C", 0.5, 0.3333, 0.4654], ["C", 0.6667, 0.6667, 0.4654], ["C", 0.8333, 0.0, 0.4654], ["C", 0.6667, 0.1667, 0.4654], ["C", 0.8333, 0.5, 0.4654], ["C", 0.0, 0.8333, 0.4654], ["C", 0.0, 0.3333, 0.4654], ["Si", 0.1667, 0.6667, 0.425], ["Si", 0.3333, 0.0, 0.425], ["Si", 0.1667, 0.1667, 0.425], ["Si", 0.3333, 0.5, 0.425], ["Si", 0.5, 0.8333, 0.425], ["Si", 0.5, 0.3333, 0.425], ["Si", 0.6667, 0.6667, 0.425], ["Si", 0.8333, 0.0, 0.425], ["Si", 0.6667, 0.1667, 0.425], ["Si", 0.8333, 0.5, 0.425], ["Si", 0.0, 0.8333, 0.425], ["Si", 0.0, 0.3333, 0.425], ["C", 1.0, 0.5, 0.4116], ["C", 0.1667, 0.8333, 0.4116], ["C", 0.0, 0.0, 0.4116], ["C", 0.1667, 0.3333, 0.4116], ["C", 0.3333, 0.6667, 0.4116], ["C", 0.3333, 0.1667, 0.4116], ["C", 0.5, 0.5, 0.4116], ["C", 0.6667, 0.8333, 0.4116], ["C", 0.5, 1.0, 0.4116], ["C", 0.6667, 0.3333, 0.4116], ["C", 0.8333, 0.6667, 0.4116], ["C", 0.8333, 0.1667, 0.4116], ["Si", 1.0, 0.5, 0.3711], ["Si", 0.1667, 0.8333, 0.3711], ["Si", 0.0, 0.0, 0.3711], ["Si", 0.1667, 0.3333, 0.3711], ["Si", 0.3333, 0.6667, 0.3711], ["Si", 0.3333, 0.1667, 0.3711], ["Si", 0.5, 0.5, 0.3711], ["Si", 0.6667, 0.8333, 0.3711], ["Si", 0.5, 1.0, 0.3711], ["Si", 0.6667, 0.3333, 0.3711], ["Si", 0.8333, 0.6667, 0.3711], ["Si", 0.8333, 0.1667, 0.3711], ["C", 0.1667, 0.6667, 0.3576], ["C", 0.3333, 0.0, 0.3576], ["C", 0.1667, 0.1667, 0.3576], ["C", 0.3333, 0.5, 0.3576], ["C", 0.5, 0.8333, 0.3576], ["C", 0.5, 0.3333, 0.3576], ["C", 0.6667, 0.6667, 0.3576], ["C", 0.8333, 0.0, 0.3576], ["C", 0.6667, 0.1667, 0.3576], ["C", 0.8333, 0.5, 0.3576], ["C", 0.0, 0.8333, 0.3576], ["C", 0.0, 0.3333, 0.3576], ["H", 0.1667, 0.6667, 0.3347], ["H", 0.3333, 0.0, 0.3347], ["H", 0.1667, 0.1667, 0.3347], ["H", 0.3333, 0.5, 0.3347], ["H", 0.5, 0.8333, 0.3347], ["H", 0.5, 0.3333, 0.3347], ["H", 0.6667, 0.6667, 0.3347], ["H", 0.8333, 0.0, 0.3347], ["H", 0.6667, 0.1667, 0.3347], ["H", 0.8333, 0.5, 0.3347], ["H", 0.0, 0.8333, 0.3347], ["H", 0.0, 0.3333, 0.3347], ["Si", 0.9977, 0.4992, 0.0023], ["Si", 0.168, 0.8343, 0.0003], ["Si", 0.0014, 0.9986, 0.0015], ["Si", 0.165, 0.3298, 0.001], ["Si", 0.3232, 0.6552, 0.9995], ["Si", 0.3331, 0.1646, 0.9999], ["Si", 0.5041, 0.5077, 0.9982], ["Si", 0.6727, 0.8372, 0.0009], ["Si", 0.5018, 0.9934, 0.9985], ["Si", 0.669, 0.3328, 0.9995], ["Si", 0.835, 0.6631, 0.0], ["Si", 0.8375, 0.1687, 0.999], ["C", 0.166, 0.6676, 0.0136], ["C", 0.3378, 0.9995, 0.013], ["C", 0.1676, 0.1656, 0.0141], ["C", 0.3342, 0.4969, 0.0132], ["C", 0.4969, 0.8255, 0.0124], ["C", 0.5008, 0.3357, 0.0109], ["C", 0.6706, 0.6685, 0.0128], ["C", 0.8371, 0.0019, 0.0142], ["C", 0.6657, 0.164, 0.0122], ["C", 0.8312, 0.4976, 0.0151], ["C", 0.9999, 0.8308, 0.0137], ["C", 0.0021, 0.3347, 0.0142], ["Si", 0.1669, 0.6673, 0.054], ["Si", 0.3348, 0.9999, 0.0536], ["Si", 0.1667, 0.1667, 0.0541], ["Si", 0.3339, 0.4996, 0.0537], ["Si", 0.4988, 0.8314, 0.0534], ["Si", 0.5, 0.3339, 0.053], ["Si", 0.6675, 0.6669, 0.0536], ["Si", 0.8344, 0.0006, 0.0541], ["Si", 0.6662, 0.1661, 0.0531], ["Si", 0.8326, 0.4994, 0.0545], ["Si", 0.9994, 0.8323, 0.054], ["Si", 0.0, 0.3332, 0.0541], ["C", 0.1667, 0.5, 0.0673], ["C", 0.3333, 0.8333, 0.0673], ["C", 0.1667, 1.0, 0.0673], ["C", 0.3333, 0.3333, 0.0673], ["C", 0.5, 0.6667, 0.0673], ["C", 0.5, 0.1667, 0.0673], ["C", 0.6667, 0.5, 0.0673], ["C", 0.8333, 0.8333, 0.0673], ["C", 0.6667, 1.0, 0.0673], ["C", 0.8333, 0.3333, 0.0673], ["C", 0.0, 0.6667, 0.0673], ["C", 0.0, 0.1667, 0.0673], ["Si", 0.1667, 0.5, 0.1078], ["Si", 0.3333, 0.8333, 0.1078], ["Si", 0.1667, 1.0, 0.1078], ["Si", 0.3333, 0.3333, 0.1078], ["Si", 0.5, 0.6667, 0.1078], ["Si", 0.5, 0.1667, 0.1078], ["Si", 0.6667, 0.5, 0.1078], ["Si", 0.8333, 0.8333, 0.1078], ["Si", 0.6667, 1.0, 0.1078], ["Si", 0.8333, 0.3333, 0.1078], ["Si", 0.0, 0.6667, 0.1078], ["Si", 0.0, 0.1667, 0.1078], ["C", 0.1667, 0.6667, 0.1213], ["C", 0.3333, 0.0, 0.1213], ["C", 0.1667, 0.1667, 0.1213], ["C", 0.3333, 0.5, 0.1213], ["C", 0.5, 0.8333, 0.1213], ["C", 0.5, 0.3333, 0.1213], ["C", 0.6667, 0.6667, 0.1213], ["C", 0.8333, 0.0, 0.1213], ["C", 0.6667, 0.1667, 0.1213], ["C", 0.8333, 0.5, 0.1213], ["C", 0.0, 0.8333, 0.1213], ["C", 0.0, 0.3333, 0.1213], ["Si", 0.1667, 0.6667, 0.1617], ["Si", 0.3333, 0.0, 0.1617], ["Si", 0.1667, 0.1667, 0.1617], ["Si", 0.3333, 0.5, 0.1617], ["Si", 0.5, 0.8333, 0.1617], ["Si", 0.5, 0.3333, 0.1617], ["Si", 0.6667, 0.6667, 0.1617], ["Si", 0.8333, 0.0, 0.1617], ["Si", 0.6667, 0.1667, 0.1617], ["Si", 0.8333, 0.5, 0.1617], ["Si", 0.0, 0.8333, 0.1617], ["Si", 0.0, 0.3333, 0.1617], ["C", 1.0, 0.5, 0.1751], ["C", 0.1667, 0.8333, 0.1751], ["C", 0.0, 0.0, 0.1751], ["C", 0.1667, 0.3333, 0.1751], ["C", 0.3333, 0.6667, 0.1751], ["C", 0.3333, 0.1667, 0.1751], ["C", 0.5, 0.5, 0.1751], ["C", 0.6667, 0.8333, 0.1751], ["C", 0.5, 1.0, 0.1751], ["C", 0.6667, 0.3333, 0.1751], ["C", 0.8333, 0.6667, 0.1751], ["C", 0.8333, 0.1667, 0.1751], ["Si", 1.0, 0.5, 0.2156], ["Si", 0.1667, 0.8333, 0.2156], ["Si", 0.0, 0.0, 0.2156], ["Si", 0.1667, 0.3333, 0.2156], ["Si", 0.3333, 0.6667, 0.2156], ["Si", 0.3333, 0.1667, 0.2156], ["Si", 0.5, 0.5, 0.2156], ["Si", 0.6667, 0.8333, 0.2156], ["Si", 0.5, 1.0, 0.2156], ["Si", 0.6667, 0.3333, 0.2156], ["Si", 0.8333, 0.6667, 0.2156], ["Si", 0.8333, 0.1667, 0.2156], ["C", 0.1667, 0.6667, 0.2291], ["C", 0.3333, 0.0, 0.2291], ["C", 0.1667, 0.1667, 0.2291], ["C", 0.3333, 0.5, 0.2291], ["C", 0.5, 0.8333, 0.2291], ["C", 0.5, 0.3333, 0.2291], ["C", 0.6667, 0.6667, 0.2291], ["C", 0.8333, 0.0, 0.2291], ["C", 0.6667, 0.1667, 0.2291], ["C", 0.8333, 0.5, 0.2291], ["C", 0.0, 0.8333, 0.2291], ["C", 0.0, 0.3333, 0.2291], ["H", 0.1667, 0.6667, 0.252], ["H", 0.3333, 0.0, 0.252], ["H", 0.1667, 0.1667, 0.252], ["H", 0.3333, 0.5, 0.252], ["H", 0.5, 0.8333, 0.252], ["H", 0.5, 0.3333, 0.252], ["H", 0.6667, 0.6667, 0.252], ["H", 0.8333, 0.0, 0.252], ["H", 0.6667, 0.1667, 0.252], ["H", 0.8333, 0.5, 0.252], ["H", 0.0, 0.8333, 0.252], ["H", 0.0, 0.3333, 0.252], ["Si", 0.591, 0.5639, 0.8741], ["O", 0.9579, 0.8655, 0.6733], ["O", 0.4794, 0.3671, 0.666], ["Si", 0.1663, 0.7246, 0.763], ["Si", 0.4618, 0.6321, 0.8263], ["Si", 0.9488, 0.0065, 0.6848], ["O", 0.6913, 0.8628, 0.9662], ["O", 0.7106, 0.6202, 0.6679], ["O", 0.6355, 0.1493, 0.7983], ["O", 0.2193, 0.2435, 0.7746], ["Si", 0.2309, 0.7132, 0.8274], ["O", 0.0527, 0.2549, 0.8404], ["O", 0.4714, 0.5989, 0.8596], ["O", 0.4982, 0.1255, 0.8855], ["O", 0.6942, 0.015, 0.9198], ["O", 0.1684, 0.855, 0.9652], ["O", 0.1114, 0.0346, 0.8496], ["Si", 0.7306, 0.3015, 0.8125], ["O", 0.0239, 0.5046, 0.6252], ["O", 0.1597, 0.9975, 0.9183], ["Si", 0.6762, 0.4651, 0.7645], ["Si", 0.2299, 0.0145, 0.8313], ["O", 0.9858, 0.0133, 0.619], ["Si", 0.0174, 0.3874, 0.8434], ["O", 0.7413, 0.6745, 0.8568], ["O", 0.2859, 0.8876, 0.7024], ["Ca", 0.2774, 0.9059, 0.8971], ["Si", 0.8408, 0.4977, 0.9524], ["O", 0.202, 0.6479, 0.6721], ["O", 0.4823, 0.1329, 0.728], ["Si", 0.8779, 0.7029, 0.6583], ["O", 0.1548, 0.5947, 0.7433], ["O", 0.7077, 0.3827, 0.7383], ["Ca", 0.7342, 0.1691, 0.887], ["O", 0.1989, 0.8697, 0.6229], ["Si", 0.3478, 0.0202, 0.6318], ["O", 0.9024, 0.3596, 0.8186], ["O", 0.0231, 0.9984, 0.9659], ["O", 0.8815, 0.0689, 0.6614], ["O", 0.9817, 0.5039, 0.9676], ["O", 0.6255, 0.737, 0.8134], ["Si", 0.2822, 0.5664, 0.7309], ["Si", 0.0153, 0.5104, 0.9025], ["O", 0.466, 0.8574, 0.6656], ["O", 0.934, 0.1004, 0.8846], ["O", 0.3841, 0.1547, 0.8382], ["O", 0.7679, 0.0174, 0.7623], ["Ca", 0.5757, 0.9382, 0.7852], ["O", 0.9812, 0.952, 0.7674], ["O", 0.3787, 0.4803, 0.8089], ["O", 0.4971, 0.7504, 0.9299], ["O", 0.5068, 0.9677, 0.9633], ["O", 0.693, 0.3571, 0.9644], ["Si", 0.1677, 0.9979, 0.9517], ["Si", 0.8251, 0.0874, 0.7324], ["O", 0.027, 0.7412, 0.7586], ["Si", 0.9627, 0.143, 0.6321], ["O", 0.3538, 0.531, 0.7577], ["O", 0.6717, 0.2889, 0.8458], ["O", 0.2066, 0.0101, 0.7972], ["Si", 0.6475, 0.2404, 0.7175], ["Si", 0.5998, 0.9094, 0.9446], ["O", 0.1183, 0.2891, 0.6226], ["O", 0.6347, 0.3112, 0.6266], ["O", 0.9499, 0.392, 0.8751], ["Si", 0.0753, 0.3028, 0.6994], ["O", 0.8458, 0.9701, 0.7123], ["Si", 0.2086, 0.4672, 0.9445], ["O", 0.4788, 0.0019, 0.6181], ["Si", 0.4876, 0.7556, 0.6424], ["Si", 0.3296, 0.9893, 0.7307], ["O", 0.3094, 0.1417, 0.9652], ["Si", 0.0435, 0.5291, 0.66], ["Si", 0.3359, 0.7786, 0.6888], ["O", 0.1293, 0.671, 0.8952], ["O", 0.0745, 0.4265, 0.9232], ["O", 0.7297, 0.4336, 0.7947], ["O", 0.6344, 0.8289, 0.6224], ["O", 0.3924, 0.7167, 0.7148], ["O", 0.8503, 0.9559, 0.8367], ["O", 0.8481, 0.1713, 0.9655], ["O", 0.0115, 0.3761, 0.6758], ["O", 0.1616, 0.328, 0.9654], ["O", 0.1546, 0.5528, 0.8413], ["Si", 0.4968, 0.5976, 0.932], ["O", 0.8686, 0.7002, 0.6234], ["O", 0.3256, 0.1491, 0.6181], ["Si", 0.782, 0.7849, 0.8295], ["O", 0.8643, 0.4862, 0.9183], ["O", 0.9459, 0.6032, 0.6684], ["O", 0.0995, 0.1665, 0.6893], ["O", 0.5328, 0.514, 0.6205], ["O", 0.1661, 0.6889, 0.796], ["O", 0.7169, 0.1377, 0.7182], ["Si", 0.1551, 0.0686, 0.7697], ["Si", 0.9088, 0.7763, 0.7729], ["O", 0.6084, 0.5996, 0.908], ["O", 0.4748, 0.6253, 0.6627], ["O", 0.8364, 0.1674, 0.6185], ["O", 0.8369, 0.6409, 0.9647], ["O", 0.2191, 0.0438, 0.7401], ["O", 0.6617, 0.2932, 0.6844], ["O", 0.5025, 0.402, 0.7673], ["O", 0.9795, 0.242, 0.7283], ["O", 0.2333, 0.8608, 0.8409], ["O", 0.3209, 0.8771, 0.7567], ["Ca", 0.9411, 0.1008, 0.9321], ["O", 0.4192, 0.0983, 0.6619], ["Si", 0.9907, 0.0891, 0.8541], ["Si", 0.5515, 0.2673, 0.6585], ["Si", 0.5494, 0.531, 0.6548], ["O", 0.7572, 0.643, 0.76], ["O", 0.8872, 0.7615, 0.8078], ["O", 0.3992, 0.7464, 0.8235], ["O", 0.3497, 0.6823, 0.6209], ["Si", 0.5152, 0.2383, 0.8612], ["O", 0.5312, 0.3931, 0.8703], ["Si", 0.3607, 0.4079, 0.777], ["O", 0.5184, 0.5429, 0.9634], ["O", 0.2773, 0.6111, 0.9652], ["O", 0.3331, 0.4785, 0.9229], ["O", 0.2307, 0.4353, 0.7088]]}, "definitions": "The barrier for holes is the channel's valence edge less the insulator's, and that for electrons is the insulator's conduction edge less the channel's. By our own rule, the glass's valence edge passes over one filled level for every 20 anions, which in oxides usually puts it 0.2 to 0.7 eV under the highest, and with nitrogen can put it further. Its conduction edge passes over up to as many empty levels that are spread over fewer than ten atoms.", "run_times": ["r²SCAN and HSE06 on the channel's crystal (8 atoms): 8 s on 16 vCPUs (Intel Xeon).", "melt, quench and vibrations of the glass with PET-MAD, 6 runs (116 atoms): 1,632 to 4,626 s each on 4 vCPUs (AMD EPYC, Intel Xeon).", "r²SCAN relaxation of the glass in the DFT code, 6 runs (116 atoms): 121 to 606 s each on 16 vCPUs (AMD EPYC, Intel Xeon).", "levels of the glass in the DFT code, once with HSE06 and twice with dielectric-dependent PBE0, 6 runs (116 atoms): 192 to 542 s each on 16 vCPUs (AMD EPYC, Intel Xeon).", "melt and quench of the insulator on the channel with PET-MAD, 10 runs (290 atoms): 1,148 to 2,183 s each on 16 vCPUs (AMD EPYC, Intel Xeon).", "r²SCAN relaxation of the stack in the DFT code, 10 runs (386 atoms): 177 to 336 s each on 16 vCPUs (AMD EPYC, Intel Xeon)."]}